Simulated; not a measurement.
{"formula": "Ca2MgAg5", "space_group": "I4/mmm", "property": "electric field gradients and quadrupole couplings", "method": {"name": "r²SCAN", "program": "dft", "known_error": "In our tests on 74 crystals, 83 quadrupole couplings of various elements lay typically 10% from the measured ones, and within 25% four times in five, though small ones can be far off."}, "notes": ["The gradients are for atoms at rest. Vzz is the tensor's principal value of largest size. A coupling is the size of eQVzz/h, for the isotope's tabulated quadrupole moment Q (Stone, IAEA, INDC(NDS)-0833, 2021). A site's number counts its element's sites in the structure's order."], "caution": "Some of these results are doubtful; see the notes after them.", "values": {"sites": {"Ca": {"Vzz_1e21_V_per_m2": -0.59, "asymmetry": 0.0, "isotope": "43Ca", "quadrupole_coupling_size_MHz": 0.579, "highest_NQR_line_MHz": 0.124}, "Mg": {"Vzz_1e21_V_per_m2": 0.19, "asymmetry": 0.0, "Vzz_axis": "along c", "isotope": "25Mg", "quadrupole_coupling_size_MHz": 0.898, "highest_NQR_line_MHz": 0.269}, "Ag1": {"Vzz_1e21_V_per_m2": 4.81, "asymmetry": 0.0}, "Ag2": {"Vzz_1e21_V_per_m2": 1.54, "asymmetry": 0.56}}}, "structure": {"cell": {"a": 5.003, "c": 13.536}, "sites": [["Ca", "4e", 0, 0, 0.2568], ["Mg", "2a", 0, 0, 0], ["Ag", "2b", 0, 0, 0.5], ["Ag", "8g", 0, 0.5, 0.1067]], "relaxed_in": "r²SCAN", "starting_structure": "a calculated one from the Alexandria database"}, "ground_state": {"method": "r²SCAN", "program": "dft", "energy_above_hull_meV_per_atom": 79, "magnetic_order": "none"}, "notes_on_the_results": {"notes": ["At Mg, a coarser mesh of k-points changes the gradient by 11%.", "At Ca, Ag1 and Ag2, a coarser mesh of k-points may change the gradient by up to a quarter, or by 0.04 × 10²¹ V/m² where it is small."]}, "run_times": {"this_property": ["r²SCAN single point with electric field gradients (8 atoms, 2,304 k-points): 12 s on 16 vCPUs (AMD EPYC).", "r²SCAN single point with electric field gradients (8 atoms, 1,125 k-points): 17 s on 4 vCPUs (AMD EPYC).", "Together these used 4.3 vCPU-minutes."]}}